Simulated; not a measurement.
{"formula": "Bi2Sb2Te3Se3", "space_group": "R3m", "property": "electric field gradients and quadrupole couplings", "method": {"name": "r²SCAN+rVV10", "program": "dft", "known_error": "These runs use's own PAW data, which differ from the ground state's."}, "notes": ["Spin–orbit coupling is left out, which can move the gradients at and beside Bi, Sb and Te. In our tests it moved some heavy elements' by next to nothing, and Bi's in Bi₂Se₃ by over half.", "The remaining notes are on the crystal's structure and ground state.", "The ground state's two gaps alone don't show whether spin–orbit coupling has inverted the bands.", "Without spin–orbit coupling, the gap in r²SCAN+rVV10 of a compound of Pb, Bi or Po can be far wider than the real one, as it is in PbTe and Bi₂Te₃.", "With spin–orbit coupling a gap in r²SCAN+rVV10 is usually too narrow, unless the bands are inverted, so it needn't be nearer the real one than the gap without."], "caution": "Some of these results are doubtful; see the notes after them.", "structure": {"cell": {"a": 4.212, "c": 60.521}, "sites": [["Bi", "3a", 0, 0, 0], ["Bi", "3a", 0, 0, 0.4959], ["Sb", "3a", 0, 0, 0.1018], ["Sb", "3a", 0, 0, 0.6058], ["Te", "3a", 0, 0, 0.1924], ["Te", "3a", 0, 0, 0.4069], ["Te", "3a", 0, 0, 0.9106], ["Se", "3a", 0, 0, 0.3023], ["Se", "3a", 0, 0, 0.6919], ["Se", "3a", 0, 0, 0.7984]], "relaxed_in": "r²SCAN+rVV10", "starting_structure": "a calculated one from the Materials Project"}, "values": {"sites": {"Bi1": {"Vzz_1e21_V_per_m2": 0.073, "asymmetry": 0.0, "Vzz_axis": "along c", "isotope": "209Bi", "quadrupole_coupling_size_MHz": 0.742, "highest_NQR_line_MHz": 0.124}, "Bi2": {"Vzz_1e21_V_per_m2": 2.8, "asymmetry": 0.0, "Vzz_axis": "along c", "isotope": "209Bi", "quadrupole_coupling_size_MHz": 28.5, "highest_NQR_line_MHz": 4.76}, "Sb1": {"Vzz_1e21_V_per_m2": -0.77, "asymmetry": 0.0, "isotope": "121Sb", "quadrupole_coupling_size_MHz": 10.1, "highest_NQR_line_MHz": 3.04}, "Sb2": {"Vzz_1e21_V_per_m2": -0.79, "asymmetry": 0.0, "isotope": "121Sb", "quadrupole_coupling_size_MHz": 10.4, "highest_NQR_line_MHz": 3.13}, "Te1": {"Vzz_1e21_V_per_m2": 2.75, "asymmetry": 0.0}, "Te2": {"Vzz_1e21_V_per_m2": -3.86, "asymmetry": 0.0}, "Te3": {"Vzz_1e21_V_per_m2": -2.91, "asymmetry": 0.0}, "Se1": {"Vzz_1e21_V_per_m2": 4.71, "asymmetry": 0.0}, "Se2": {"Vzz_1e21_V_per_m2": -5.04, "asymmetry": 0.0}, "Se3": {"Vzz_1e21_V_per_m2": 4.71, "asymmetry": 0.0}}}, "ground_state": {"method": "r²SCAN+rVV10", "program": "dft", "energy_above_hull_meV_per_atom": 2, "magnetic_order": "none"}, "notes_on_the_results": {"notes": ["The gradients are for atoms at rest. Vzz is the tensor's principal value of largest size. A coupling is the size of eQVzz/h, for the isotope's tabulated quadrupole moment Q (Stone, IAEA, INDC(NDS)-0833, 2021, and for Bi arXiv:2503.19488). A site's number counts its element's sites in the structure's order.", "At Bi1, a coarser mesh of k-points changes the gradient by 9%.", "By Löwdin's projections in the DFT code, Bi1's p orbital along the axis of Vzz holds 0.78 electrons, and the two across it 0.78 each on average; Bi2's p orbital along the axis of Vzz holds 0.84 electrons, and the two across it 0.85 each on average. These counts move charge from anions to cations, so they compare only between sites with like neighbours, and to about 0.03 electron. In our tests an imbalance of under 0.2 electron followed the gradient poorly."]}, "run_times": {"this_property": ["r²SCAN+rVV10 single point with electric field gradients (10 atoms, 1,600 k-points): 2.5 min on 4 vCPUs (Intel Xeon).", "r²SCAN+rVV10 single point with electric field gradients on a coarser k-mesh as a check (10 atoms, 675 k-points): 52 s on 4 vCPUs (Intel Xeon).", "r²SCAN+rVV10 single point (10 atoms, 169 k-points): 45 s on 4 vCPUs (AMD EPYC).", "Together these used 16 vCPU-minutes."]}}